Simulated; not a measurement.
{"formula": "Na5H29I2O24", "space_group": "P-1", "property": "surface energy and band edges", "of": {"face": "(1 0 0)", "termination": "2 O, with 2 H at 0.39 Å beneath it as cut"}, "method": {"name": "r²SCAN+rVV10 on a slab", "program": "dft"}, "notes": ["The slab is bare and stoichiometric. A learned potential (PET-OMat) chose its cut and starting positions, from which r²SCAN+rVV10 relaxed it, with its middle held.", "The values leave out spin–orbit coupling.", "The remaining notes are on the crystal's structure and ground state.", "The gap in r²SCAN+rVV10 is typically 20 to 30% too narrow, by our tests."], "caution": "Some of these results are doubtful; see the notes after them.", "structure": {"cell": {"a": 8.915, "b": 8.98, "c": 8.599, "alpha": 122.31, "beta": 97.62, "gamma": 95.81}, "sites": [["Na", "1a", 0, 0, 0], ["Na", "2i", 0.1064, 0.6096, 0.8489], ["Na", "2i", 0.3761, 0.3617, 0.6279], ["H", "1c", 0, 0.5, 0], ["H", "2i", -0.0781, 0.6844, 0.6276], ["H", "2i", 0.0433, 0.8227, 0.2141], ["H", "2i", 0.1634, 0.1737, 0.6748], ["H", "2i", 0.0769, 0.8027, 0.646], ["H", "2i", 0.1595, 0.3569, 0.8569], ["H", "2i", 0.1792, 0.5763, 0.1767], ["H", "2i", 0.2038, 0.933, 0.2544], ["H", "2i", 0.2775, 0.3231, 0.2654], ["H", "2i", 0.2533, 0.0944, 0.9203], ["H", "2i", 0.3017, 0.5278, 0.4208], ["H", "2i", 0.3457, 0.0791, 0.0766], ["H", "2i", 0.3966, 0.7431, 0.8099], ["H", "2i", 0.4295, 0.7112, 0.9696], ["H", "2i", 0.4366, 0.7469, 0.2437], ["I", "2i", 0.4056, 0.9532, 0.616], ["O", "2i", 0.0278, 0.7447, 0.7003], ["O", "2i", 0.1445, 0.2941, 0.7169], ["O", "2i", 0.1142, 0.4708, 0.0634], ["O", "2i", 0.107, 0.8687, 0.1598], ["O", "2i", 0.2128, 0.981, 0.6527], ["O", "2i", 0.256, 0.1208, 0.0464], ["O", "2i", 0.2811, 0.4086, 0.4001], ["O", "2i", 0.3813, 0.0329, 0.437], ["O", "2i", 0.3578, 0.7199, 0.4112], ["O", "2i", 0.3667, 0.6562, 0.8423], ["O", "2i", 0.4799, 0.2178, 0.8027], ["O", "2i", 0.476, 0.914, 0.7935]], "relaxed_in": "r²SCAN+rVV10", "starting_structure": "a calculated one from the Materials Project", "slab": {"atoms": 180, "thickness_A": 25.9, "surface_cell": {"a": 8.49, "b": 8.6, "gamma": 63.4}}}, "values": {"surface_energy_J_per_m2": null, "ionisation_energy_eV": null, "electron_affinity_eV": null}, "ground_state": {"method": "r²SCAN+rVV10", "program": "dft", "energy_above_hull_meV_per_atom": 26, "magnetic_order": "none"}, "notes_on_the_results": {"notes": ["More than 3.5 Å below the face, neighbouring atoms move 0.6 Å against each other as the slab relaxes, so it may no longer be a piece of this crystal. So its figures are unreliable, and none is given as a value.", "The cut breaks 3.1 H–O (0.99 Å), 3.1 I–O (2.02 Å) and 3.1 Na–O (2.56 Å) bonds per nm², besides 6.1 H···O (1.74 to 1.79 Å) hydrogen bonds, for the two new faces together.", "The remaining notes are on the crystal's structure and ground state.", "The crystal's relaxation moved far from the starting structure."], "on_the_method": {"known_error": "None applies, since it gives no value."}}, "run_times": {"this_property": ["The learned potential PET-OMat, first guess at the structure, which DFT may not use (60 atoms): 28 s on 4 vCPUs (AMD EPYC).", "The learned potential PET-OMat, screening and relaxations of candidate slabs, 5 runs: from 5.3 min (at most 128 atoms, 1 face) to 18 min (at most 200 atoms, 5 faces) on 16 vCPUs (AMD EPYC), summing to 51 min.", "r²SCAN+rVV10 relaxation in a fixed cell, 8 runs (4 k-points, cell with vacuum): from 37 s (120 atoms, 11 steps) to 5.2 min (300 atoms, 9 steps) on 16 vCPUs, summing to 20 min.", "r²SCAN+rVV10 single point, 16 runs: from 8 s (60 atoms, 30 k-points) to 11 min (180 atoms, 49 k-points, cell with vacuum) on 16 vCPUs, summing to 29 min.", "r²SCAN+rVV10 single point with band energies, 6 runs: from 13 s (60 atoms, 3×3×3 k-mesh, bands at 1 k-point) to 8.4 min (300 atoms, 6 k-points, bands at 17 k-points, cell with vacuum) on 16 vCPUs (Intel Xeon), summing to 18 min.", "HSE06 single point with band energies (60 atoms, 3×3×3 k-mesh, bands at 1 k-point): 32 s on 32 vCPUs (AMD EPYC).", "HSE06 single point (180 atoms, 2 k-points, cell with vacuum): 2.6 min on 16 vCPUs (Intel Xeon).", "Together these used 32 vCPU-hours.", "These runs were for 5 cuts of its faces together."]}}